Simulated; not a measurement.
{"formula": "Ag4Te2Se", "space_group": "C2/m", "property": "plasma frequency and Fermi velocity", "method": {"name": "r²SCAN", "program": "The DFT code and BoltzTraP2 26.3.1", "known_error": "In our tests on 28 metals, its plasma frequencies missed the measured ones by 13% in the median and were mostly too high, most of all in the magnets Fe and FeSn, at 1.7 and 2.6 times the measured."}, "notes": ["BoltzTraP2 interpolated the bands from 2528 irreducible k-points. The sums over the Fermi surface are at 300 K, without spin–orbit coupling. The plasma frequency is Drude's, unscreened. All electrons are taken to have one mean free path λ, which isn't calculated. Correlations that make electrons heavier are left out.", "The remaining notes are on the crystal's structure and ground state.", "r²SCAN puts Cu's and Ag's filled d levels too high, so such a compound's gap is typically 0.6 to 1.1 eV too narrow, and can close."], "values": {"plasma_frequency_eV": 1.85, "rms_fermi_velocity_1e5_m_per_s": 4.58, "resistivity_times_mean_free_path_1e-16_ohm_m2": 70.5, "lowest_plasma_frequency_eV": 1.07, "highest_plasma_frequency_eV": 2.27, "resistivity_times_mean_free_path_along_best_axis_1e-16_ohm_m2": 51.9, "resistivity_times_mean_free_path_along_worst_axis_1e-16_ohm_m2": 175}, "structure": {"cell": {"a": 12.485, "b": 4.528, "c": 7.283, "beta": 124.65}, "sites": [["Ag", "4i", 0.1652, 0, 0.8715], ["Ag", "4i", 0.3604, 0, 0.7832], ["Te", "4i", 0.3603, 0, 0.3871], ["Se", "2a", 0, 0, 0]], "relaxed_in": "r²SCAN", "starting_structure": "a calculated one from the Alexandria database"}, "ground_state": {"method": "r²SCAN", "program": "dft", "energy_above_hull_meV_per_atom": 38, "magnetic_order": "none"}, "notes_on_the_results": {"notes": ["The plasma frequency is 2.27 eV at 8° from the normal to the bc plane, 2.00 along b and 1.07 at 8° from c, with a root mean square of 1.85. On their own k-mesh, these sums have 0.15 states per eV and atom at the Fermi level.", "The resistivity times λ is 51.9 × 10⁻¹⁶ Ω m² at 10° from the normal to the bc plane, 57.0 along b and 175 at 10° from c, with a harmonic mean of 70.5."]}, "run_times": {"this_property": ["r²SCAN single point with band energies, 8 runs (7 atoms, 288 k-points): from 11 s (bands at 137 k-points) to 28 s (bands at 1,264 k-points) on 16 vCPUs (AMD EPYC), summing to 2.6 min.", "BoltzTraP2, band interpolation and Boltzmann transport, 4 runs (7 atoms, 3 bands): from 3 s (137 irreducible k-points) to 25 s (2,528 irreducible k-points) on 4 vCPUs (Intel Xeon), summing to 35 s.", "Together these used 44 vCPU-minutes."]}}